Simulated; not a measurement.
{"formula": "RbPd2Te3", "space_group": "R-3m", "property": "Bader charges", "method": {"name": "r²SCAN+rVV10, with Bader's analysis of the density", "program": "our DFT code", "known_error": "In our tests on over 100 crystals, our DFT code's and VASP's mean charges of an element differed by 0.01 e in the median, and by about 0.3 e at most, in perchlorates, where our DFT code's match a calculation with all the electrons."}, "notes": ["Sites are numbered by element in the order of the structure's list, and are given only where an element's atoms differ by 0.05 e or more.", "A Bader charge is not an oxidation state: in a salt it's usually smaller, and in an alloy it also counts how the atoms share the space.", "Our own script averages the atoms' charges, and gives any maximum of the density on a bond between two like atoms of a non-metal or metalloid to those atoms.", "The values leave out spin–orbit coupling.", "The remaining notes are on the crystal's structure and ground state.", "The ground state's two gaps alone don't show whether spin–orbit coupling has inverted the bands.", "Without spin–orbit coupling, a narrow gap in r²SCAN+rVV10 of a compound of Sb, Te, Hg or Tl can be too wide as well as too narrow.", "With spin–orbit coupling a gap in r²SCAN+rVV10 is usually too narrow, unless the bands are inverted, so it needn't be nearer the real one than the gap without."], "structure": {"cell": {"a": 7.913, "c": 20.234}, "sites": [["Rb", "6c", 0, 0, 0.2082], ["Pd", "3a", 0, 0, 0], ["Pd", "9e", 0.5, 0, 0], ["Te", "18h", 0.1622, 0.8378, 0.6005]], "relaxed_in": "r²SCAN+rVV10", "starting_structure": "a calculated one from the Alexandria database"}, "values": {"mean_charges_e": {"Rb": 0.79, "Pd": -0.19, "Te": -0.14}, "charges_of_unlike_sites_e": {"Pd1": -0.14, "Pd2": -0.21}, "mean_basin_volumes_Å3": {"Rb": 28.7, "Pd": 21.0, "Te": 37.4}}, "ground_state": {"method": "r²SCAN+rVV10", "program": "our DFT code", "energy_above_hull_meV_per_atom": 9, "magnetic_order": "none"}, "run_times": {"this_property": ["Our DFT code, r²SCAN+rVV10 single point with Bader charges (12 atoms, 5×5×5 k-mesh): 60 s on 4 vCPUs (Intel Xeon)."]}}